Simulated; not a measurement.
{"formula": "MnCO3", "space_group": "R-3c", "property": "relaxed structure and ground state", "method": {"name": "r²SCAN0", "program": "dft", "in_general": "The crystal is relaxed with density functional theory in a plane-wave PAW code, using r²SCAN0, a hybrid of r²SCAN with a quarter of exact exchange, with spin. DFT starts from a learned potential's guess (PET-MAD or PET-OMat) where that lies near the starting structure, and from the starting structure too where the guess goes far. A few collinear magnetic orders are tried wherever a moment survives, and the relaxation keeps the starting symmetry unless such an order lowers it. All this is at 0 K, for perfectly ordered crystals, without zero-point energy, spin–orbit coupling, a Hubbard U or long-range dispersion forces. Here r²SCAN relaxes each crystal first and searches its magnetic orders. r²SCAN0 then relaxes it again on a coarser k-mesh, and its energy is corrected to the usual mesh by the change that r²SCAN shows between the two. In HSE06, where we tested it, that leaves an error of about 2 meV per atom in an insulator, and up to 20 in a metal. Where both functionals give a crystal no moments and a gap of over 0.15 eV, and r²SCAN shows that the coarser mesh displaces its structure, that is corrected in the same way."}, "structure": {"cell": {"a": 4.754, "c": 15.572}, "sites": [["Mn", "6b", 0, 0, 0], ["C", "6a", 0, 0, 0.25], ["O", "18e", 0.2681, 0, 0.25]], "relaxed_in": "r²SCAN0", "starting_structure": "a measured one from the Crystallography Open Database", "before_relaxation": {"space_group": "R-3c", "cell": {"a": 4.773, "c": 15.642}, "sites": [["Mn", "6b", 0, 0, 0], ["C", "6a", 0, 0, 0.25], ["O", "18e", 0.2695, 0, 0.25]]}}, "values": {"volume_Å3_per_atom": 10.16, "density_g_per_cm3": 3.76, "formation_energy_eV_per_atom": -1.891, "band_gap_eV": 6.84, "least_direct_gap_eV": 7.03, "magnetic_order": "antiferromagnetic", "net_spin_moment_μB_per_formula_unit": 0.0, "largest_atomic_spin_moment_μB": 4.34}, "measured": ["Measured at an unlisted temperature: a = 4.773 Å and c = 15.642 Å (Maslen et al., Acta Crystallographica B, 1995; COD 2101387). The relaxed volume is 1.2% smaller. In the measured cell, the relaxed fractional coordinates put every atom within 0.01 Å of its measured place."], "notes_on_the_results": {"notes": ["Relaxed MnCO₃: space group R-3c, 10 atoms in the primitive cell, 10.16 Å³ per atom, 3.76 g/cm³", "Neighbours: Mn has 6 O at 2.19 Å [MnO₆ octahedron]. C has 3 O at 1.27 Å. O has 1 C at 1.27 Å and 2 Mn at 2.19 Å. The shortest Mn–Mn distance is 3.78 Å.", "Formation energy: −1.891 eV per atom, from antiferromagnetic δ-Mn (space group Im-3m, not its usual form), graphite (space group P6_3/mmc) and O₂ molecules.", "Magnetism: antiferromagnetic, with no net moment. Spins are opposed in all of the Mn–Mn pairs at 3.78 Å and in none at 4.75 Å. The spins form alternating (001) layers, 2.6 Å apart. The moments within atomic spheres, whose radii are about 0.4 of each atom's shortest bond and so grow with it, are Mn ±4.34 μB. r²SCAN searched the magnetic orders from six collinear starts, and its best with opposed spins was then relaxed in r²SCAN0, as were parallel spins. In r²SCAN0 it lies 9.4 meV per Mn below them. In r²SCAN itself, the best order with opposed spins lies 20 meV per Mn below parallel spins.", "r²SCAN had relaxed the crystal to 10.24 Å³ per atom.", "Band gap (r²SCAN0): 6.84 eV, indirect, from the zone-boundary point k = (0.5, 0, 0.5) to the zone-boundary point k = (0, 0, 1.5). The least direct gap is 7.03 eV, at the zone-boundary point k = (0, 0, 1.5). On this structure r²SCAN's gap is 3.49 eV, and its least direct gap is 3.55 eV. Here k is in the reciprocal axes of the conventional cell."]}, "run_times": {"this_calculation": ["r²SCAN single point, 11 runs (spin-polarised): from 5 s (10 atoms, 4×4×4 k-mesh, light settings) to 25 s (10 atoms, 432 k-points) on 4 vCPUs, summing to 2.6 min.", "r²SCAN single point, 2 runs (10 atoms, 432 k-points, spin-polarised): 6 to 7 s each on 16 vCPUs.", "r²SCAN relaxation (10 atoms, 108 k-points, spin-polarised, 5 steps): 27 s on 4 vCPUs (AMD EPYC).", "r²SCAN0 single point, 4 runs (10 atoms, 36 k-points, spin-polarised): 15 to 71 s each on 16 vCPUs, summing to 2.5 min.", "PBEsol+U single point, 2 runs (10 atoms, 25 k-points, spin-polarised): 3 s each on 4 vCPUs (Intel Xeon).", "r²SCAN0 relaxation, 2 runs (10 atoms, 36 k-points, spin-polarised, 4 steps): 57 to 70 s each on 16 vCPUs.", "r²SCAN single point with band energies, 2 runs (10 atoms, 432 k-points, spin-polarised): 8 s (bands at 140 k-points) and 15 s (bands at 51 k-points) on 16 vCPUs.", "r²SCAN0 single point with band energies (10 atoms, 4×4×4 k-mesh, bands at 3 k-points, spin-polarised): 73 s on 16 vCPUs (Intel Xeon).", "Together these used 1.9 vCPU-hours."]}}